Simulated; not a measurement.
{"formula": "HfTi2Ru", "space_group": "Immm", "property": "electric field gradients and quadrupole couplings", "method": {"name": "r²SCAN", "program": "dft", "known_error": "In our tests on 74 crystals, 83 quadrupole couplings of various elements lay typically 10% from the measured ones, and within 25% four times in five, though small ones can be far off."}, "notes": ["The gradients are for atoms at rest. Vzz is the tensor's principal value of largest size. A coupling is the size of eQVzz/h, for the isotope's tabulated quadrupole moment Q (Stone, IAEA, INDC(NDS)-0833, 2021).", "Spin–orbit coupling is left out, which can move the gradients at and beside Hf. In our tests it moved some heavy elements' by next to nothing, and Bi's in Bi₂Se₃ by over half."], "caution": "Some of these results are doubtful; see the notes after them.", "structure": {"cell": {"a": 3.156, "b": 4.598, "c": 9.363}, "sites": [["Hf", "2a", 0, 0, 0], ["Ti", "4j", 0.5, 0, 0.2753], ["Ru", "2c", 0.5, 0.5, 0]], "relaxed_in": "r²SCAN", "starting_structure": "a calculated one from the Alexandria database"}, "values": {"sites": {"Hf": {"Vzz_1e21_V_per_m2": -15.1, "asymmetry": 0.5, "isotope": "177Hf", "quadrupole_coupling_size_MHz": 1231, "highest_NQR_line_MHz": 257}, "Ti": {"Vzz_1e21_V_per_m2": 2.67, "asymmetry": 0.19, "Vzz_axis": "along b", "isotope": "49Ti", "quadrupole_coupling_size_MHz": 16.0, "highest_NQR_line_MHz": 3.41}, "Ru": {"Vzz_1e21_V_per_m2": 2.29, "asymmetry": 0.29, "isotope": "101Ru", "quadrupole_coupling_size_MHz": 25.5, "highest_NQR_line_MHz": 7.51}}}, "ground_state": {"method": "r²SCAN", "program": "dft", "energy_above_hull_meV_per_atom": 6, "magnetic_order": "none"}, "notes_on_the_results": {"notes": ["At Hf and Ru, a coarser mesh of k-points may change the gradient by up to a quarter, or by 0.04 × 10²¹ V/m² where it is small."]}, "run_times": {"this_property": ["r²SCAN single point with electric field gradients, 2 runs (4 atoms): 16 s (6,000 k-points) and 35 s (15,552 k-points) on 16 vCPUs (AMD EPYC)."]}}